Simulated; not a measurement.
{"formula": "EuCo2As2", "space_group": "I4/mmm", "property": "surface energy and work function", "of": {"face": "(1 0 3)", "termination": "Co, with As at 0.44 Å beneath it as cut"}, "method": {"name": "r²SCAN on a slab", "program": "dft", "known_error": "In our r²SCAN tests on four faces of Fe and Ni, work functions were 0.25 to 1.0 eV too low, and Fe's mean surface energy matched measurement; other magnets' are untested."}, "notes": ["The slab was started in the crystal's magnetic order, and no other was tried at the face.", "The surface stress is rough: in our test on one face of a metal, it went from 0.8 to 1.9 N/m with the mesh and the thickness.", "The moments are sizes, for each element's outermost atoms, however deep those lie. Each is within a sphere whose radius is about 0.4 of its atom's shortest bond, so a change in that bond at the face changes the value by that alone.", "The cut breaks 18.7 Eu–Co (3.29 Å), 12.5 Eu–As (3.19 Å), 6.2 Co–As (2.32 Å) and 6.2 Co–Co (2.84 Å) bonds per nm², for the two new faces together.", "The slab is bare and stoichiometric. A learned potential (PET-OMat) chose its cut and starting positions, from which r²SCAN relaxed it. A reconstruction may have been missed, and no other thickness was tried.", "The remaining notes are on the crystal's structure and ground state.", "r²SCAN puts Eu's filled 4f levels too high, which narrows the gap of a compound of divalent Eu or closes it, and its volume can be 5% too small.", "r²SCAN can give a metal moments that are too large, or that the real one lacks, and can choose the wrong order."], "caution": "Some of these results are doubtful; see the notes after them.", "structure": {"cell": {"a": 4.023, "c": 10.389}, "sites": [["Eu", "2a", 0, 0, 0], ["Co", "4d", 0, 0.5, 0.25], ["As", "4e", 0, 0, 0.3603]], "relaxed_in": "r²SCAN", "starting_structure": "a calculated one from the Materials Project", "slab": {"atoms": 20, "thickness_A": 10.5, "surface_cell": {"a": 4.02, "b": 8.21, "gamma": 104.2}}}, "values": {"surface_energy_J_per_m2": 0.83, "work_function_eV": 3.91, "tensile_surface_stress_averaged_over_directions_N_per_m": 0.3, "outer_atoms_move_out_from_slab_middle_A": {"Co": -0.4}, "moment_within_spheres_of_topmost_atoms_μB": {"Co": 1.81, "Eu": 6.77}, "their_moment_within_spheres_in_the_crystal_μB": {"Co": 0.93, "Eu": 6.76}}, "ground_state": {"method": "r²SCAN", "program": "dft", "energy_above_hull_meV_per_atom": 0, "magnetic_order": "ferromagnetic"}, "notes_on_the_results": {"notes": ["Those differ slightly, which adds to the error of any difference between the runs, and can by itself fail a check.", "The final run leaves forces of up to 0.25 eV/Å, so the slab isn't fully relaxed."]}, "run_times": {"this_property": ["The learned potential PET-OMat, first guess at the structure, which DFT may not use (5 atoms): 8 s on 4 vCPUs (AMD EPYC).", "The learned potential PET-OMat, screening and relaxations of candidate slabs, 3 runs (at most 96 atoms): from 28 s (1 face) to 93 s (12 faces) on 16 vCPUs, summing to 3.1 min.", "r²SCAN relaxation in a fixed cell, 4 runs (spin-polarised, cell with vacuum): from 32 s (10 atoms, 81 k-points, 8 steps) to 3.1 min (20 atoms, 45 k-points, 8 steps) on 16 vCPUs, summing to 5.5 min.", "r²SCAN single point, 9 runs (spin-polarised): from 23 s (5 atoms, 2,548 k-points) to 1.9 min (30 atoms, 70 k-points, cell with vacuum) on 16 vCPUs (AMD EPYC), summing to 9.9 min.", "r²SCAN single point (5 atoms, 2,450 k-points, spin-polarised): 2.5 min on 4 vCPUs (AMD EPYC).", "r²SCAN relaxation in a fixed cell (30 atoms, 36 k-points, spin-polarised, cell with vacuum, 6 steps): 18 min on 16 vCPUs (AMD EPYC).", "Together these used 9.9 vCPU-hours.", "These runs were for 5 cuts of its faces together."]}}